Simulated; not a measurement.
{"formula": "Sc4RhIr2Ga", "space_group": "R-3m", "property": "optical response and colour of a metal", "method": {"name": "r²SCAN", "program": "dft", "known_error": "In our tests on 21 metals, its reflectance near 633 nm missed the measured one by 4 percentage points in the median, but by 19 to 28 in copper, TiN and AuAl₂, and in an earlier test by 38 in VN."}, "notes": ["The spectrum is that of independent particles, without local fields or spin–orbit coupling. The free electrons' damping isn't calculated, but taken as 0.1 eV. The transitions between bands are smeared by 0.1 eV, and their lifetimes, which would smooth peaks and dips, are left out.", "A reflectance is a flat surface's at normal incidence, and the colour is that of its mirror reflection in daylight. They and ε are means over polarisations. The film is free-standing and has that mean ε, and the sunlight is AM1.5G. The sphere is far smaller than the wavelength, and a value for a range is a mean over photon energy. The dip is the lowest clear local minimum from 390 to 750 nm, and its place is only rough.", "The lowest plasmon is taken as the first energy at which ε₁ rises through zero with an ε₂ under 2, or under 5 if that zero is sharp. The strongest peak of energy loss can lie far higher. Over 8 eV ε₁ often grazes zero, so the plasmon can be many eV wide, and another zero could have counted. Its energy hasn't been tested against measurement."], "structure": {"cell": {"a": 4.58, "c": 22.539}, "sites": [["Sc", "6c", 0, 0, 0.1225], ["Sc", "6c", 0, 0, 0.373], ["Rh", "3a", 0, 0, 0], ["Ir", "6c", 0, 0, 0.2493], ["Ga", "3b", 0, 0, 0.5]], "relaxed_in": "r²SCAN", "starting_structure": "a calculated one from the Alexandria database"}, "values": {"unscreened_plasma_energy_of_free_electrons_eV": 4.28, "least_unscreened_plasma_energy_over_polarisations_eV": 3.98, "polarisation_of_plasmon_and_onset": "none, as they are those of the mean ε", "lowest_plasmon_eV": 13.6, "interband_onset_eV": null, "reflectance_percent": {"450 nm": 31, "550 nm": 40, "633 nm": 52, "650 nm": 55}, "permittivity_at_633_nm": {"ε1": -3.8, "ε2": 9.2}, "dip_in_reflectance": {"wavelength_nm": 440, "reflectance_percent": 31}, "interband_ε2": {"0.5 eV": 77, "0.75 eV": 78, "1 eV": 52, "1.25 eV": 25, "1.5 eV": 15, "2 eV": 8.7, "3 eV": 8.7, "5 eV": 13}, "plasmonic_quality_−ε1/ε2_at_633_nm": 0.41, "colour_CIELAB": {"L*": 70, "a*": 5, "b*": 10, "C*": 11}, "sunlight_absorbed_by_an_opaque_piece_percent": 41, "daylight_through_a_10_nm_film_percent": 44, "width_of_hyperbolic_range_eV": 0.0, "absorption_of_a_small_sphere_in_water_um2_per_um3": {"400 to 700 nm": 21, "700 to 1350 nm": 5.5}, "mean_interband_ε2_from_800_to_2500_nm": 50}, "ground_state": {"method": "r²SCAN", "program": "dft", "energy_above_hull_meV_per_atom": 21, "magnetic_order": "none"}, "notes_on_the_results": {"notes": ["The free electrons' plasma energy is 4.28 eV (4.4 across c and 4.0 along c). The mean ε₁ first rises through zero at 2.20 eV, but with an ε₂ of 9.0 that is too damped to count as a plasmon. The lowest zero that is sharp, or has little loss, is the plasmon at 13.60 eV.", "Up to 8 eV, the mean ε₂ of the transitions between bands has local peaks of 77 at 0.7 eV and 18 at 4.2 eV. It is already over 1 at 0.3 eV, the lowest energy that is looked at, so no onset is given. A clear window, in which it stays under 1 just above the plasmon, is looked for only where the plasmon lies under 5 eV.", "At 633 nm, depending on the polarisation, it reflects 51% across c and 53% along c, a contrast of 2 points.", "Between 0.5 and 5 eV, a small sphere of it in water absorbs with its most prominent peak at 2.04 eV, where its cross-section for each volume is 24 μm² per μm³ and ε is −2.0 + 8.8i for the polarisation that absorbs most. By 5 eV that cross-section has risen further, to 40. The sphere's plasmon needs ε₁ near −3.5 and a small ε₂.", "From 0.43 eV to 0.77 eV, ε₁ is negative for one polarisation and positive for another, and that is the widest of several such stretches. But to count as hyperbolic it has to be larger in size than ε₂ in both, and no such range is 0.05 eV wide. Within that stretch it comes nearest at 0.57 eV, where ε is −21 + 96i across c and 19 + 84i along c."]}, "run_times": {"this_property": ["r²SCAN single point with independent-particle optics (8 atoms, 500 k-points, 131 bands, k·p interpolation between the k-points): 96 s on 4 vCPUs (AMD EPYC)."]}}